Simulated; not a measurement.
{"formula": "ZrOTe", "space_group": "P4/nmm", "property": "lattice thermal conductivity", "of": {"temperature_K": 600}, "method": {"name": "the phonons' Boltzmann equation with three-phonon, four-phonon and isotope scattering, and wave-like tunnelling between branches, on forces from r²SCAN+rVV10", "program": "The DFT code, phono3py 4.13 and FourPhonon 1.3, with our own scripts for the force constants", "known_error": "In our test of r²SCAN+rVV10 near 300 K on 14 crystals of layers or chains, and none of molecules, it was typically a factor of 1.4 from the measured value, and mostly too high."}, "notes": ["The crystal is taken as perfectly ordered, and any mixing of its elements on one kind of site, as in a solid solution, would usually lower the conductivity, and greatly if their masses differ widely.", "The conductivity is a mean over directions, for the perfect lattice as it is at 0 K, whether or not that survives to this temperature.", "The force constants were fitted to the forces in 108 randomly displaced supercells, with Born charges found by perturbation theory with r²SCAN.", "Across weak bonds the value is the least sure: in three layered crystals, other random supercells moved it by 11 to 24%, and the ratio of the best direction to the worst by up to 37%.", "The strongest bonds set the cubic forces' share, which says little of a loosely held atom.", "The carriers' medians are weighted by the heat that each mode carries, and that of the free path needn't be the product of the other two. These medians follow whichever modes still carry the heat, so more scattering can raise them.", "The carriers' speed along a direction is only its part that way, and the figures that name no direction are of the mean.", "Branches are counted from the lowest at each wavevector.", "The phonons' mesh has 2,023 wavevectors, and a listed mode's share of the heat is that of all its equivalent wavevectors together. The modes nearest Γ also stand for the longer waves that the mesh misses, so their shares, and those of the lowest frequencies, depend on the mesh.", "Tunnelling between branches is in the conductivity, and is left out of the shares of the heat and of the medians.", "Wavevectors q are in the reciprocal axes of the conventional cell.", "The values leave out spin–orbit coupling.", "The remaining notes are on the crystal's structure and ground state.", "With spin–orbit coupling a gap in r²SCAN+rVV10 is usually too narrow, so it needn't be nearer the real one than the gap without."], "caution": "Some of these results are doubtful; see the notes after them.", "structure": {"origin_choice": 2, "cell": {"a": 3.646, "c": 8.987}, "sites": [["Zr", "2c", 0.25, 0.25, 0.1334], ["O", "2a", 0.75, 0.25, 0], ["Te", "2c", 0.25, 0.25, 0.6818]], "relaxed_in": "r²SCAN+rVV10", "starting_structure": "a calculated one from the Alexandria database"}, "values": {"conductivity_W_per_m_K": 4.9, "conductivity_by_axis_W_per_m_K": {"a": 6.8, "b": 6.8, "c": 1.0}, "isotopically_pure_conductivity_W_per_m_K": 4.9, "conductivity_in_100_nm_grains_W_per_m_K": 3.4, "conductivity_by_axis_within_one_100_nm_grain_W_per_m_K": {"a": 4.9, "b": 4.9, "c": 0.43}, "frequency_below_which_heat_is_carried_in_100_nm_grains_cm-1": {"50%": 83, "90%": 456}, "percent_of_heat_by_the_lowest_three_branches_in_100_nm_grains": 56, "lattice_thermal_diffusivity_mm2_per_s": 2.4, "isochoric_heat_capacity_MJ_per_m3_K": 2.0, "heat_carriers": {"median_free_path_nm": 24, "median_speed_km_per_s": 2.7, "median_lifetime_ps": 7.8, "percent_of_heat_capacity_that_carries_half_the_heat": 1.5}, "heat_carriers_along_the_best_direction": {"median_speed_km_per_s": 2.5, "median_lifetime_ps": 6.3, "percent_of_heat_capacity_that_carries_half_the_heat": 1.1}, "heat_carriers_along_the_worst_direction": {"median_speed_km_per_s": 1.6, "median_lifetime_ps": 91, "percent_of_heat_capacity_that_carries_half_the_heat": 0.04}, "frequency_below_which_heat_is_carried_cm-1": {"50%": 59, "90%": 414}, "percent_of_heat_by_frequency_cm-1": {"0 to 50": 46, "50 to 100": 27, "100 to 150": 8, "150 to 200": 3, "200 to 250": 1, "250 to 300": 0, "300 to 350": 1, "350 to 400": 4, "400 to 450": 3, "450 to 500": 4, "over 500": 4}, "percent_of_heat_by_branch": {"1": 19, "2": 18, "3": 32, "4": 6, "5": 2, "6": 1, "7 to 18": 22}, "modes_that_carry_the_most_heat": [{"branch": 3, "at": "q = (1/17, 0, 1/7)", "equivalent_wavevectors": 8, "frequency_cm-1": 32, "speed_km_per_s": 5.2, "lifetime_ps": 44, "percent_of_heat": 5.5}, {"branch": 3, "at": "q = (1/17, 0, 0)", "equivalent_wavevectors": 4, "frequency_cm-1": 30, "speed_km_per_s": 5.5, "lifetime_ps": 53, "percent_of_heat": 4.3}, {"branch": 3, "at": "q = (1/17, 0, 2/7)", "equivalent_wavevectors": 8, "frequency_cm-1": 35, "speed_km_per_s": 4.5, "lifetime_ps": 40, "percent_of_heat": 3.0}, {"branch": 3, "at": "q = (1/17, 0, 3/7)", "equivalent_wavevectors": 8, "frequency_cm-1": 36, "speed_km_per_s": 4.2, "lifetime_ps": 45, "percent_of_heat": 2.7}, {"branch": 1, "at": "q = (1/17, 0, 1/7)", "equivalent_wavevectors": 8, "frequency_cm-1": 15, "speed_km_per_s": 2.0, "lifetime_ps": 97, "percent_of_heat": 1.7}, {"branch": 3, "at": "q = (0, 0, 1/7)", "equivalent_wavevectors": 2, "frequency_cm-1": 13, "speed_km_per_s": 2.4, "lifetime_ps": 210, "percent_of_heat": 1.6}, {"branch": 2, "at": "q = (1/17, 1/17, 1/7)", "equivalent_wavevectors": 8, "frequency_cm-1": 26, "speed_km_per_s": 3.0, "lifetime_ps": 37, "percent_of_heat": 1.4}, {"branch": 2, "at": "q = (1/17, 0, 1/7)", "equivalent_wavevectors": 8, "frequency_cm-1": 19, "speed_km_per_s": 2.7, "lifetime_ps": 40, "percent_of_heat": 1.3}], "heat_capacity_weighted_anharmonic_linewidth_percent_of_frequency": 3.8, "cubic_forces_at_classical_thermal_displacements_percent_of_harmonic": 21, "four_phonon_percent_of_heat_carrying_phonons_scattering": 8, "tunnelling_percent_of_conductivity": 3}, "ground_state": {"method": "r²SCAN+rVV10", "program": "dft", "energy_above_hull_meV_per_atom": 21, "magnetic_order": "none"}, "notes_on_the_results": {"notes": ["The conductivity would be 9% higher without four-phonon scattering, and 2% lower in the relaxation-time approximation.", "Our own correction for the longest sound waves, which phono3py's mesh samples poorly, gives 9% of the conductivity.", "The grains' walls are taken to scatter every phonon. The conductivity in grains includes 0.16 W/(m K) of tunnelling, which was calculated again with the walls' scattering added to the modes' widths. The values by axis within one grain include tunnelling.", "Tunnelling isn't calculated again for the mean values without four-phonon scattering and with one isotope of each element, but is held at 0.16 W/(m K).", "By the fitted force constants, the lowest optical mode at Γ is 73 cm⁻¹, moving the atoms mostly perpendicular to c, with 94% of its kinetic energy on Te; and the lowest mode of the waves that double the cell, at Z, is 21 cm⁻¹, moving the atoms mostly perpendicular to c, with 52% of its kinetic energy on Te and 41% on Zr. Under 40 cm⁻¹ the fit can be off by tens of cm⁻¹, and can hide a weak instability. A mode can be low because its atoms are heavy, so these shares needn't show which atom is held most loosely.", "A separate calculation of its harmonic spectrum, by frozen waves, found no imaginary mode at its own wavevectors.", "The remaining notes are on the crystal's structure and ground state.", "At its size, the gap in r²SCAN+rVV10 is typically 20 to 40% too narrow, by our tests, and can be under half the real one."]}, "run_times": {"this_property": ["Drawing of randomly displaced supercells: 1 s on 4 vCPUs (AMD EPYC).", "r²SCAN+rVV10 single point, 112 runs: from 7 s (18 atoms, 20 k-points) to 1.9 min (30 atoms, 42 k-points) on 4 vCPUs, summing to 42 min.", "r²SCAN DFPT permittivity and Born charges with their ground state (6 atoms, 196 k-points, 1,176-point k-mesh for the density and further k-points of its own for the field's response): 55 s on 4 vCPUs (AMD EPYC 9R45).", "phono3py and FourPhonon, phonon Boltzmann transport with three-phonon scattering and randomly sampled four-phonon processes, after a fit of force constants to given forces (6 atoms, 2,023 three-phonon q-points): 3.5 min on 16 vCPUs (AMD EPYC).", "Together these used 3.8 vCPU-hours."]}}